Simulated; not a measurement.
{"formula": "Ca3Au4Al7", "space_group": "C2/m", "property": "Bader charges", "method": {"name": "r²SCAN, with Bader's analysis of the density", "program": "our DFT code", "known_error": "In our tests on over 100 crystals, our DFT code's and VASP's mean charges of an element differed by 0.01 e in the median, and by about 0.3 e at most, in perchlorates, where our DFT code's match a calculation with all the electrons."}, "notes": ["Sites are numbered by element in the order of the structure's list, and are given only where an element's atoms differ by 0.05 e or more.", "A Bader charge is not an oxidation state: in a salt it's usually smaller, and in an alloy it also counts how the atoms share the space.", "Our own script averages the atoms' charges, and gives any maximum of the density on a bond between two like atoms of a non-metal or metalloid to those atoms.", "Electrons between the atoms, as in an electride, count as an atom's unless the density has a maximum there.", "The values leave out spin–orbit coupling."], "structure": {"cell": {"a": 15.944, "b": 4.334, "c": 9.66, "beta": 125.3}, "sites": [["Ca", "2a", 0, 0, 0], ["Ca", "4i", 0.3051, 0, 0.3047], ["Au", "4i", 0.1211, 0, 0.8425], ["Au", "4i", 0.3397, 0, 0.7179], ["Al", "2c", 0, 0, 0.5], ["Al", "4i", 0.1485, 0, 0.4197], ["Al", "4i", 0.3222, 0, 0.9748], ["Al", "4i", 0.4969, 0, 0.701]], "relaxed_in": "r²SCAN", "starting_structure": "a calculated one from the Alexandria database"}, "values": {"mean_charges_e": {"Ca": 1.38, "Au": -2.83, "Al": 1.02}, "charges_of_unlike_sites_e": {"Ca1": 1.45, "Ca2": 1.35, "Al1": 0.34, "Al2": 0.98, "Al3": 1.47, "Al4": 0.96}, "mean_basin_volumes_Å3": {"Ca": 13.4, "Au": 35.3, "Al": 13.0}}, "ground_state": {"method": "r²SCAN", "program": "our DFT code", "energy_above_hull_meV_per_atom": 16, "magnetic_order": "none"}, "run_times": {"this_property": ["Our DFT code, r²SCAN single point with Bader charges (14 atoms, 375 k-points): 19 s on 16 vCPUs (AMD EPYC)."]}}